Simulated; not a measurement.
{"series": "dissociative adsorption, as the face changes (reaction: Zn(C₂H₅)₂(g) → ZnC₂H₅* + C₂H₅*; crystal: InP; cover of the other sites: none)", "what_changes": "the face", "about": "These values are gathered from the members' own records, and the series may have further members that aren't given here. A pair of members is compared in the methods that have both. The methods disagree on it if two put it in opposite orders, each by more than any stated margin, and it's otherwise too close to tell if one is within that margin. Signs are counted likewise. A percentage is null where the mean size is within the margin. Agreement between methods doesn't show that they're right.", "quantities": [{"quantity": "the adsorption energy, in eV", "methods_and_checks": ["Plane-wave PAW DFT on slabs in the DFT code, with no zero-point terms. A learned potential proposed the structures, r²SCAN+rVV10 converged them, and any other method is a single point on those. This sort of step missed our check against measurements. Against 3 measured activation energies of hydrides' and HCl's sticking on Si(001) and Ge(001), with zero-point terms added and the lowest of our mechanisms for each, r²SCAN+rVV10 was off by 0.33 eV on average (98% of their mean size), and too low in each. On the same structures the error was 0.26 eV (77%) in HSE06-D3(BJ), 0.21 eV (62%) in rev-vdW-DF2, 0.19 eV (57%) in RPBE. An apparent activation energy of sticking is only a rough measure of the saddle's energy from the gas. RPBE has no dispersion term, so can put a state that dispersion binds, as it does a large adsorbed molecule, far too high. The methods' agreement is therefore also counted without it."], "members": [{"member": "(001)-2×4 with mixed dimers, at the two atoms of one dimer (bare In and bare P)", "r²SCAN+rVV10": -0.73, "HSE06-D3(BJ)": -0.8, "rev-vdW-DF2": -0.5, "RPBE": 0.23, "ωB97M-V": -0.7}, {"member": "(111)A-2×2, at two bonded surface atoms (bare In and bare P)", "r²SCAN+rVV10": -0.77, "HSE06-D3(BJ)": -0.88, "rev-vdW-DF2": -0.56, "RPBE": 0.39, "ωB97M-V": -0.77}], "agreement": {"margin": 0.03, "all methods but RPBE": {"on_each_member's_sign": {"agree": 2, "disagree": 0}, "on_each_pair's_order": {"agree": 1, "disagree": 0}}, "all methods": {"on_each_member's_sign": {"agree": 0, "disagree": 2}, "on_each_pair's_order": {"agree": 0, "disagree": 1}}, "HSE06-D3(BJ) against r²SCAN+rVV10": {"on_each_member's_sign": {"agree": 2, "disagree": 0}, "on_each_pair's_order": {"agree": 1, "disagree": 0}, "mean_difference": -0.09, "mean_absolute_difference_as_percent_of_the_mean_size": 12.0, "mean_absolute_difference_in_changes_between_members_as_percent_of_their_mean_size": 100.0}, "rev-vdW-DF2 against r²SCAN+rVV10": {"on_each_member's_sign": {"agree": 2, "disagree": 0}, "on_each_pair's_order": {"agree": 1, "disagree": 0}, "mean_difference": 0.22, "mean_absolute_difference_as_percent_of_the_mean_size": 29.3, "mean_absolute_difference_in_changes_between_members_as_percent_of_their_mean_size": 50.0}, "ωB97M-V against r²SCAN+rVV10": {"on_each_member's_sign": {"agree": 2, "disagree": 0}, "on_each_pair's_order": {"agree": 1, "disagree": 0}, "mean_difference": 0.015, "mean_absolute_difference_as_percent_of_the_mean_size": 2.0, "mean_absolute_difference_in_changes_between_members_as_percent_of_their_mean_size": 75.0}, "RPBE against r²SCAN+rVV10": {"on_each_member's_sign": {"agree": 0, "disagree": 2}, "on_each_pair's_order": {"agree": 0, "disagree": 1}, "mean_difference": 1.06, "mean_absolute_difference_as_percent_of_the_mean_size": 141.3, "mean_absolute_difference_in_changes_between_members_as_percent_of_their_mean_size": 500.0}}}, {"quantity": "the reaction energy, in eV", "methods_and_checks": ["Plane-wave PAW DFT on slabs in the DFT code, with no zero-point terms. A learned potential proposed the structures, r²SCAN+rVV10 converged them, and any other method is a single point on those. This sort of step missed our check against measurements. Against 3 measured activation energies of hydrides' and HCl's sticking on Si(001) and Ge(001), with zero-point terms added and the lowest of our mechanisms for each, r²SCAN+rVV10 was off by 0.33 eV on average (98% of their mean size), and too low in each. On the same structures the error was 0.26 eV (77%) in HSE06-D3(BJ), 0.21 eV (62%) in rev-vdW-DF2, 0.19 eV (57%) in RPBE. An apparent activation energy of sticking is only a rough measure of the saddle's energy from the gas. RPBE has no dispersion term, so can put a state that dispersion binds, as it does a large adsorbed molecule, far too high. The methods' agreement is therefore also counted without it."], "members": [{"member": "(001)-2×4 with mixed dimers, at the two atoms of one dimer (bare In and bare P)", "r²SCAN+rVV10": -1.38, "HSE06-D3(BJ)": -1.51, "rev-vdW-DF2": -1.16, "RPBE": -0.61, "ωB97M-V": -1.4}, {"member": "(111)A-2×2, at two bonded surface atoms (bare In and bare P)", "r²SCAN+rVV10": -2.18, "HSE06-D3(BJ)": -2.36, "rev-vdW-DF2": -1.72, "RPBE": -0.81, "ωB97M-V": -2.04}], "agreement": {"margin": 0.03, "all methods but RPBE": {"on_each_member's_sign": {"agree": 2, "disagree": 0}, "on_each_pair's_order": {"agree": 1, "disagree": 0}}, "all methods": {"on_each_member's_sign": {"agree": 2, "disagree": 0}, "on_each_pair's_order": {"agree": 1, "disagree": 0}}, "HSE06-D3(BJ) against r²SCAN+rVV10": {"on_each_member's_sign": {"agree": 2, "disagree": 0}, "on_each_pair's_order": {"agree": 1, "disagree": 0}, "mean_difference": -0.155, "mean_absolute_difference_as_percent_of_the_mean_size": 8.7, "mean_absolute_difference_in_changes_between_members_as_percent_of_their_mean_size": 6.2}, "rev-vdW-DF2 against r²SCAN+rVV10": {"on_each_member's_sign": {"agree": 2, "disagree": 0}, "on_each_pair's_order": {"agree": 1, "disagree": 0}, "mean_difference": 0.34, "mean_absolute_difference_as_percent_of_the_mean_size": 19.1, "mean_absolute_difference_in_changes_between_members_as_percent_of_their_mean_size": 30.0}, "ωB97M-V against r²SCAN+rVV10": {"on_each_member's_sign": {"agree": 2, "disagree": 0}, "on_each_pair's_order": {"agree": 1, "disagree": 0}, "mean_difference": 0.06, "mean_absolute_difference_as_percent_of_the_mean_size": 4.5, "mean_absolute_difference_in_changes_between_members_as_percent_of_their_mean_size": 20.0}, "RPBE against r²SCAN+rVV10": {"on_each_member's_sign": {"agree": 2, "disagree": 0}, "on_each_pair's_order": {"agree": 1, "disagree": 0}, "mean_difference": 1.07, "mean_absolute_difference_as_percent_of_the_mean_size": 60.1, "mean_absolute_difference_in_changes_between_members_as_percent_of_their_mean_size": 75.0}}}]}